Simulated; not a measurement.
{"step": "CH3NH2* → CH3NH* + H*", "face": "NiSi(010)", "about": "Part of a network of reactions for the thermal atomic layer deposition of NiSi on itself. The slab was cut from the crystal at rev-vdW-DF2's lattice (a = 5.156, b = 3.364, c = 5.600 Å), and is 6.7 Å thick, with its lowest 40% of atoms held and Ni and Si outermost. In rev-vdW-DF2 its surface energy is 16% above that of the lowest face that was tried, (111), at chemical potentials midway between those of the film's equilibria with its two neighbouring solids. In rev-vdW-DF2's tests of this slab with Cl, CO and an adatom, a finer k-mesh than the energies' moved an energy of adsorption by up to 0.01 eV (0.9%), a wider cell (where the site was the same) by 0.05 eV (3.9%), and more held layers by 0.03 eV (2.3%), where the percentages are of those energies' mean size. Large adsorbates in the wide cell also shift the top atoms sideways, by up to 0.5 Å, which those tests don't cover. ", "method": "Plane-wave PAW DFT in our DFT code. rev-vdW-DF2 made the structures and vibrations, from starts that learned potentials proposed, and r²SCAN+rVV10, optB88-vdW and RPBE are single points on those structures. optB88-vdW is close kin to rev-vdW-DF2, so their agreement shows little, and RPBE has no dispersion, so it binds large fragments too weakly. A star marks what is adsorbed. Each fragment is alone in its cell on a clean face, where a film that grows is crowded and rough. Energies are electronic, with no zero-point energy unless they say so. The slab is Ni40Si40, with its lowest 32 atoms held, in a cell of 1.16 nm² by 22.5 Å, with a dipole correction. Its k-mesh is 2×2 shifted for structures and 3×3 shifted for energies, which are extrapolated from a Gaussian smearing of 0.2 eV. Each energy had a search for lower electronic states. rev-vdW-DF2's also tested for a magnet, and the other methods have spin only where it found one. Wavenumbers are with the slab held still, so by the reduced mass the stretch of a bond to one of its atoms is too low, by up to about half where that atom is much the lighter. Reactants and products are each at their lowest found, and apart, from runs that aren't among those timed here. Free molecules and solids were relaxed in rev-vdW-DF2 too, in cells and meshes of their own, and each method has one cutoff for them and the slab. Atoms count as bonded within 1.22 times the sum of their covalent radii plus 0.1 Å, and hollows of different stacking aren't told apart.", "search": "The learned potential PET-MAD began 18 scans and 40 guesses with the bonds half made, and refined the lowest, which it also tried at 24 other places. Another learned potential climbed from 32 copies of the lowest tops. DFT tried 4 of the lowest paths, and a lower one may exist. Moves between sites and conformers are taken to be faster than the step. One calculator jumped between all these structures, which is the likely cause of any warning on its trajectory's energy.", "known_errors": ["Against 15 barriers of small molecules on Ru, Rh, Ir and NiAl, derived from measurements (three are those of functionals that match molecular beams, one of them RPBE), the mean absolute error was 0.41 eV (46% of the mean size) in rev-vdW-DF2, 0.50 (55%) in r²SCAN+rVV10, 0.35 (39%) in optB88-vdW and 0.16 (18%) in RPBE. On average rev-vdW-DF2 put the 7 from the gas 0.56 eV (77%) too low, the 5 splittings on the surface 0.29 eV (31%) too low and the 3 recombinations 0.28 eV (22%) too high. In rev-vdW-DF2, 29 differences between them of over 0.2 eV (0.87 on average) were 58% off, and 86% had the right sign. So rev-vdW-DF2 missed our pass mark (0.2 eV and 25%, with differences under 50% off and 85% right in sign). RPBE met it. Trends between faces are barely tested. No measured case had a halogen, a precursor or a large ligand, or was on Mo or a silicide.", "A random 162 steps were searched again on PET-MAD alone, about three times as hard and from another seed. In rev-vdW-DF2 its top was over 0.1 eV lower (about 14% of a typical barrier) in 24, and that much higher in 11. Only 10 of the lower ones were converged saddles that lead to the products, and those were at most 0.5 eV lower.", "As a test of the program alone, VASP made r²SCAN+rVV10 single points on the same structures for 1099 steps of smaller fragments without spin. Its barriers differed from our DFT code's by a mean 0.004 eV (0.6% of their mean size), and by at most 0.03."], "outcome": "The top is a saddle that was converged on DFT's forces, with a negative curvature along its mode. DFT relaxations from its two sides gave the structures before and after it. Those could stop at 0.05 eV/Å, so either may be a shelf and no true minimum.", "top_above_the_reactants_eV": {"rev-vdW-DF2": 0.66, "r²SCAN+rVV10": 0.65, "optB88-vdW": 0.67, "RPBE": 0.77, "range": "0.12 eV, 17% of their mean size (0.02 eV without RPBE)"}, "top_above_the_free_molecule_eV": {"rev-vdW-DF2": -0.77, "r²SCAN+rVV10": -0.99, "optB88-vdW": -0.74, "RPBE": 0.03, "range": "1.02 eV, 161% of their mean size (0.25 eV without RPBE)", "signs": "too near zero to tell"}, "reaction_energy_eV": {"rev-vdW-DF2": -0.27, "r²SCAN+rVV10": -0.35, "optB88-vdW": -0.31, "RPBE": -0.14, "range": "0.21 eV, 79% of their mean size (0.08 eV without RPBE)", "signs": "agree"}, "rates": {"about": "By transition-state theory, at kT/h over the highest in free energy of the top and the two sides, with no tunnelling, diffusion or count of equivalent paths. Where two fragments meet, a constant is per site, and is to be multiplied by both coverages. The adsorbate's atoms vibrate harmonically on a rigid slab, with imaginary modes and those under 50 cm⁻¹ raised to that, which understates the entropy of what is loosely bound.", "°C": [200, 300, 400], "forward": {"rev-vdW-DF2_zero_point_change_to_the_top_eV": -0.2, "rev-vdW-DF2_prefactor_over_the_top_at_300_°C_per_s": "2.2e+12", "log10_rate_constant_per_s": {"rev-vdW-DF2": [7.4, 8.3, 9.0], "r²SCAN+rVV10": [7.5, 8.4, 9.0], "optB88-vdW": [7.4, 8.3, 8.9], "RPBE": [6.2, 7.3, 8.1], "range": [1.3, 1.1, 0.9], "range_without_RPBE": [0.1, 0.1, 0.1]}}, "backward": {"rev-vdW-DF2_zero_point_change_to_the_top_eV": -0.06, "rev-vdW-DF2_prefactor_over_the_top_at_300_°C_per_s": "7.8e+12", "log10_rate_constant_per_s": {"rev-vdW-DF2": [3.6, 5.3, 6.4], "r²SCAN+rVV10": [2.9, 4.7, 5.9], "optB88-vdW": [3.1, 4.9, 6.1], "RPBE": [3.9, 5.5, 6.6], "range": [1.0, 0.8, 0.7], "range_without_RPBE": [0.7, 0.6, 0.5]}}, "from_the_gas": {"about": "Of an ideal gas that is trapped at every collision, and then either leaves or takes this step, on 15 sites a nm².", "collisions_per_site_and_s_at_10_Pa": [14000.0, 13000.0, 12000.0], "log10_chance_per_collision": {"rev-vdW-DF2": [0.0, 0.0, 0.0], "r²SCAN+rVV10": [0.0, 0.0, 0.0], "optB88-vdW": [0.0, 0.0, 0.0], "RPBE": [-3.6, -3.7, -3.7], "range": [3.6, 3.7, 3.7], "range_without_RPBE": [0.0, 0.0, 0.0]}}}, "in_rev-vdW-DF2": {"apart": {"CH3NH2*": "N to 1 Si", "CH3NH*": "N to 2 Si", "H*": "H to 1 Si"}, "along_the_path": {"before": {"eV_against_the_top_on_the_structures_mesh": -0.52, "parting_N5–H7_Å": 1.04, "bonded": "N to 1 Si"}, "top": {"eV_against_the_top_on_the_structures_mesh": 0.0, "parting_N5–H7_Å": 1.46, "bonded": "N to 1 Si; H to 1 Si"}, "after": {"eV_against_the_top_on_the_structures_mesh": -0.71, "parting_N5–H7_Å": 2.84, "bonded": "N to 1 Si; H to 1 Si"}}, "at_the_top": {"bonds_to_the_slab_Å": {"N5–Si(s)": [1.83], "H7–Si(s)": [1.71]}, "own_bonds_Å": {"C1–H2": 1.1, "C1–H3": 1.1, "C1–H4": 1.11, "C1–N5": 1.47, "N5–H6": 1.02}, "bader_charge_e": -0.61, "bader_charges_e": {"C1": 0.31, "H2": 0.02, "H3": 0.03, "H4": 0.02, "N5": -1.3, "H6": 0.38, "H7": -0.06}, "work_function_eV": {"clean": 5.01, "with_it": 4.36}, "largest_move_of_a_slab_atom_Å": 0.16, "wavenumbers_cm-1": "1171i 106 124 202 248 373 490 687 982 1027 1037 1099 1185 1293 1395 1405 1433 2819 2958 3016 3382", "structure_Å": "C1 0.00 0.00 2.45; H2 -0.19 1.08 2.57; H3 0.11 -0.47 3.44; H4 0.96 -0.11 1.90; N5 -1.06 -0.67 1.68; H6 -1.86 -0.92 2.27; H7 -0.40 -1.91 1.30; Si(s) -1.63 -0.07 0.05; Si(s) 0.54 -2.63 0.07"}}, "notes": ["No barrier was sought between the gas and its adsorbed state."], "run_times": ["a search for a fragment's poses with the learned potential PET-MAD (87 atoms): 237 s on 16 vCPUs (Intel Xeon).", "a search for a step's saddles with the learned potential PET-MAD (87 atoms): 900 s on 16 vCPUs (AMD EPYC).", "rev-vdW-DF2 search for a saddle and its ends in our DFT code, with the learned potential PET-MAD choosing the steps, 2 runs (87 atoms): 530 to 639 s each on 16 vCPUs (AMD EPYC, Intel Xeon).", "rev-vdW-DF2 relaxation of a slab in our DFT code (80 atoms): 40 s on 16 vCPUs (Intel Xeon).", "rev-vdW-DF2 single point on a slab in our DFT code, with a search for lower electronic states, 3 runs (80 to 87 atoms): 25 to 2,487 s each on 16 vCPUs (AMD EPYC, Intel Xeon).", "r²SCAN+rVV10 single point on a slab in our DFT code, with a search for lower electronic states, 2 runs (80 to 87 atoms): 178 to 243 s each on 16 vCPUs (Intel Xeon).", "optB88-vdW single point on a slab in our DFT code, with a search for lower electronic states, 2 runs (80 to 87 atoms): 48 to 69 s each on 16 vCPUs (AMD EPYC, Intel Xeon).", "RPBE single point on a slab in our DFT code, with a search for lower electronic states, 2 runs (80 to 87 atoms): 28 to 157 s each on 16 vCPUs (AMD EPYC, Intel Xeon).", "searches for saddles and their ends with a learned potential, and not DFT (87 atoms): 25 s on one shared H100.", "rev-vdW-DF2 force constants of an adsorbate by finite differences in our DFT code, 2 runs (87 atoms): 608 to 846 s each on 16 vCPUs (AMD EPYC, Intel Xeon)."]}